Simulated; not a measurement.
{"formula": "TlH2PO4", "space_group": "P2_1/c", "property": "band gap under pressure", "method": {"name": "r²SCAN, from cells of slightly less and more volume with the shape and atoms relaxed, at 0 K", "program": "dft", "known_error": "In our tests of r²SCAN on nine mostly stiff crystals without moments, the gap's dE/d ln V was on average 1.0 eV from the measured one and its dE/dP 7 meV per GPa, though a soft crystal's error per GPa can be many times that."}, "notes": ["The slopes leave out spin–orbit coupling, which can change them.", "The remaining notes are on the crystal's structure and ground state.", "The gap in r²SCAN is typically 20 to 30% too narrow, by our tests.", "With spin–orbit coupling a gap in r²SCAN is usually too narrow, so it needn't be nearer the real one than the gap without."], "caution": "Some of these results are doubtful; see the notes after them.", "values": {"gap_slope_with_pressure_meV_per_GPa": 27.4, "gap_slope_with_log_volume_eV": -0.74, "least_direct_gap_slope_with_log_volume_eV": -1.2, "hydrostatic_bulk_modulus_GPa": 27.1}, "structure": {"cell": {"a": 6.49, "b": 4.51, "c": 14.058, "beta": 92.95}, "sites": [["Tl", "4e", 0.231, 0.0166, 0.3712], ["H", "2a", 0, 0, 0], ["H", "2b", 0.5, 0, 0], ["H", "4e", 0.2634, 0.5264, 0.1827], ["P", "4e", 0.2642, 0.5155, 0.6207], ["O", "4e", 0.1182, 0.6589, 0.5438], ["O", "4e", 0.162, 0.2275, 0.1761], ["O", "4e", 0.3341, 0.7287, 0.192], ["O", "4e", 0.4599, 0.102, 0.0755]], "relaxed_in": "r²SCAN", "starting_structure": "a calculated one from the Materials Project"}, "ground_state": {"method": "r²SCAN", "program": "dft", "energy_above_hull_meV_per_atom": 6, "band_gap_eV": 4.72, "band_gap_with_spin_orbit_eV": 4.46, "magnetic_order": "none"}, "notes_on_the_results": {"notes": ["With 2% less and more volume (steps of 0.02 in ln V), and the shape and atoms relaxed, the pressure changes by +0.57 and −0.51 GPa, which is a bulk modulus of 27.1 GPa. Each 1% of volume changes a by 0.16%, b by 0.33% and c by 0.49%, and the angles too.", "The r²SCAN gap changes by +16 meV when squeezed and by −14 meV when stretched, so dE/d ln V is −0.74 eV and dE/dP is 27.4 meV per GPa.", "The least direct gap changes by +26 meV when squeezed and by −22 meV when stretched, so its dE/d ln V is −1.20 eV and its dE/dP is 44.5 meV per GPa.", "A slope of under 1 eV in the volume is within the method's error, so even its sign is unsure.", "The remaining notes are on the crystal's structure and ground state.", "The crystal lies 6 meV per atom above another structure of this formula, a measured one (COD 2103432) in space group P-1."]}, "run_times": {"this_property": ["r²SCAN relaxation in a fixed cell, 9 runs (32 atoms, 100 k-points): from 14 s (1 step) to 44 s (8 steps) on 16 vCPUs (AMD EPYC), summing to 4.4 min.", "r²SCAN single point with band energies, 3 runs (32 atoms, 24 k-points): from 10 s (bands at 38 k-points) to 11 s (bands at 48 k-points) on 16 vCPUs (AMD EPYC), summing to 31 s.", "Together these used 78 vCPU-minutes."]}}